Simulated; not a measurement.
{"formula": "Sc2ZnIn", "space_group": "P4/mmm", "property": "electric field gradients and quadrupole couplings", "method": {"name": "r²SCAN", "program": "dft", "known_error": "In our tests on 74 crystals, 83 quadrupole couplings of various elements lay typically 10% from the measured ones, and within 25% four times in five, though small ones can be far off."}, "notes": ["The gradients are for atoms at rest. Vzz is the tensor's principal value of largest size. A coupling is the size of eQVzz/h, for the isotope's tabulated quadrupole moment Q (Stone, IAEA, INDC(NDS)-0833, 2021).", "Spin–orbit coupling is left out, which can move the gradients at and beside In. In our tests it moved some heavy elements' by next to nothing, and Bi's in Bi₂Se₃ by over half."], "caution": "Some of these results are doubtful; see the notes after them.", "structure": {"cell": {"a": 4.85, "c": 3.489}, "sites": [["Sc", "2e", 0, 0.5, 0.5], ["Zn", "1a", 0, 0, 0], ["In", "1c", 0.5, 0.5, 0]], "relaxed_in": "r²SCAN", "starting_structure": "a calculated one from the Alexandria database"}, "values": {"sites": {"Sc": {"Vzz_1e21_V_per_m2": 0.07, "asymmetry": 0.97, "isotope": "45Sc", "quadrupole_coupling_size_MHz": 0.377, "highest_NQR_line_MHz": 0.073}, "Zn": {"Vzz_1e21_V_per_m2": -1.03, "asymmetry": 0.0, "isotope": "67Zn", "quadrupole_coupling_size_MHz": 3.04, "highest_NQR_line_MHz": 0.911}, "In": {"Vzz_1e21_V_per_m2": 2.25, "asymmetry": 0.0, "Vzz_axis": "along c", "isotope": "115In", "quadrupole_coupling_size_MHz": 42.0, "highest_NQR_line_MHz": 7.01}}}, "ground_state": {"method": "r²SCAN", "program": "dft", "energy_above_hull_meV_per_atom": 35, "magnetic_order": "none"}, "notes_on_the_results": {"notes": ["By Löwdin's projections, In's p orbital along the axis of Vzz holds 0.85 electrons, and the two across it 1.05 each on average. These counts move charge from anions to cations, so they compare only between sites with like neighbours, and to about 0.03 electron. In our tests such counts followed large changes of a gradient, but not always those of about 10%.", "At Sc and Zn, a coarser mesh of k-points may change the gradient by up to a quarter, or by 0.04 × 10²¹ V/m² where it is small.", "Where the asymmetry is near 1, Vzz's sign and axis say little.", "The remaining notes are on the crystal's structure and ground state.", "Another structure of this formula, one from Alexandria in space group P4/mmm too but with its atoms arranged differently, lies 32 meV per atom below the crystal."]}, "run_times": {"this_property": ["r²SCAN single point with electric field gradients (4 atoms, 12,138 k-points): 10 s on 16 vCPUs (AMD EPYC).", "r²SCAN single point with electric field gradients (4 atoms, 4,608 k-points): 45 s on 4 vCPUs (Intel Xeon).", "r²SCAN single point (4 atoms, 2,560 k-points): 43 s on 4 vCPUs (Intel Xeon).", "Together these used 8.5 vCPU-minutes."]}}